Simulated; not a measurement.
{"formula": "LiCm5S8", "space_group": "I-4", "property": "band gap", "method": {"name": "HSE06, without phonons or spin–orbit coupling, but for the values that name the coupling", "program": "dft", "known_error": "We have no test on such magnets, and in our tests on four magnetic dioxides of actinides HSE06 missed the measured gap by 0.3 eV on average."}, "notes": ["That is with the moments along c, and is only an estimate, since a magnet's band edges may be other states in the two methods.", "The remaining notes are on the crystal's structure and ground state.", "Nearly all the compounds of Cm from which the hull is built are copies of like elements' compounds, so a missing competing phase is likelier than usual.", "r²SCAN can choose the wrong magnetic order, or give one to a crystal that really has none."], "caution": "The crystal's structure or ground state is in some doubt; see the notes after the results.", "structure": {"cell": {"a": 8.429, "c": 8.514}, "sites": [["Li", "2a", 0, 0, 0], ["Cm", "2c", 0, 0.5, 0.25], ["Cm", "8g", 0.1314, 0.253, 0.6294], ["S", "8g", 0.0695, 0.3171, 0.9504], ["S", "8g", 0.0734, 0.1829, 0.3145]], "relaxed_in": "r²SCAN", "starting_structure": "a guess, made by putting other elements into another crystal's structure, with its cell estimated from like compounds, by learned potentials and a fit to DFT's volumes"}, "values": {"band_gap_eV": 2.44, "gap_type": "direct", "valence_top_at": "Γ", "conduction_bottom_at": "Γ", "least_direct_gap_eV": 2.44, "band_gap_with_spin_orbit_eV": 2.32}, "ground_state": {"method": "r²SCAN", "program": "dft", "energy_above_hull_meV_per_atom": 15, "band_gap_eV": 1.84, "band_gap_with_spin_orbit_eV": 1.72, "magnetic_order": "ferrimagnetic", "kind_of_order_is_decided_in_this_method": false}, "notes_on_the_results": {"notes": ["Both edges belong to the majority spin.", "The gap with spin–orbit coupling is HSE06's, less the 0.12 eV that the coupling takes from the gap in r²SCAN on this structure.", "The remaining notes are on the crystal's structure and ground state.", "The magnetic order is undecided, since most of the net moment is that of Cm spins, alone or in chains or layers, on which the other spins' couplings largely cancel, and no order was obtained that differs only in that these alternate.", "In rougher runs, whose k-points may differ, another magnetic order lies only 1.7 meV per Cm above the one that is given, and has a gap in r²SCAN that is about 0.3 eV wider."]}, "run_times": {"this_property": ["HSE06 single point with band energies (14 atoms, 3×3×3 k-mesh, bands at 5 k-points, spin-polarised): 4.8 min on 16 vCPUs (Intel Xeon)."]}}